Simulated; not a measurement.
{"formula": "Sr2PdZnN", "space_group": "P2_1/m", "property": "optical response and colour of a metal", "method": {"name": "r²SCAN", "program": "dft", "known_error": "In our tests on 21 metals, its reflectance near 633 nm missed the measured one by 4 percentage points in the median, but by 19 to 28 in copper, TiN and AuAl₂, and in an earlier test by 38 in VN."}, "notes": ["The spectrum is that of independent particles, without local fields or spin–orbit coupling. The free electrons' damping isn't calculated, but taken as 0.1 eV. The transitions between bands are smeared by 0.1 eV, and their lifetimes, which would smooth peaks and dips, are left out.", "A reflectance is a flat surface's at normal incidence, and the colour is that of its mirror reflection in daylight. They and ε are means over polarisations. The film is free-standing and has that mean ε, and the sunlight is AM1.5G. The sphere is far smaller than the wavelength, and a value for a range is a mean over photon energy. The dip is the lowest clear local minimum from 390 to 750 nm, and its place is only rough.", "The lowest plasmon is taken as the first energy at which ε₁ rises through zero with an ε₂ under 2, or under 5 if that zero is sharp. The strongest peak of energy loss can lie far higher. Over 8 eV ε₁ often grazes zero, so the plasmon can be many eV wide, and another zero could have counted. Its energy hasn't been tested against measurement."], "structure": {"cell": {"a": 6.85, "b": 4.013, "c": 8.657, "beta": 109.02}, "sites": [["Sr", "2e", 0.177, 0.25, 0.3732], ["Sr", "2e", 0.2055, 0.25, 0.9683], ["Pd", "2e", 0.6923, 0.25, 0.3063], ["Zn", "2e", 0.5275, 0.25, 0.7432], ["N", "2e", 0.8217, 0.25, 0.8288]], "relaxed_in": "r²SCAN", "starting_structure": "a calculated one from the Alexandria database"}, "values": {"unscreened_plasma_energy_of_free_electrons_eV": 3.28, "least_unscreened_plasma_energy_over_polarisations_eV": 1.61, "polarisation_of_plasmon_and_onset": "in the direction in which the crystal conducts best", "lowest_plasmon_eV": 9.76, "interband_onset_eV": null, "reflectance_percent": {"450 nm": 36, "550 nm": 37, "633 nm": 34, "650 nm": 34}, "permittivity_at_633_nm": {"ε1": 6.5, "ε2": 8.9}, "dip_in_reflectance": {"wavelength_nm": 620, "reflectance_percent": 34}, "interband_ε2": {"0.5 eV": 9.0, "0.75 eV": 5.8, "1 eV": 5.8, "1.25 eV": 2.7, "1.5 eV": 3.2, "2 eV": 9.0, "3 eV": 7.9, "5 eV": 3.3}, "colour_CIELAB": {"L*": 67, "a*": -4, "b*": 0, "C*": 4}, "sunlight_absorbed_by_an_opaque_piece_percent": 58, "daylight_through_a_10_nm_film_percent": 39, "width_of_hyperbolic_range_eV": 0.67, "absorption_of_a_small_sphere_in_water_um2_per_um3": {"400 to 700 nm": 20, "700 to 1350 nm": 11}, "mean_interband_ε2_from_800_to_2500_nm": 4.8}, "ground_state": {"method": "r²SCAN", "program": "dft", "energy_above_hull_meV_per_atom": 72, "magnetic_order": "none"}, "notes_on_the_results": {"notes": ["The free electrons' plasma energy is 3.28 eV (5.0 along b, 2.2 at 8° from a and 1.6 nearly perpendicular to the ab plane). The plasmon is given for light polarised in the direction in which the crystal conducts best. That polarisation's ε₁ first rises through zero at 1.82 eV, but with an ε₂ of 3.6 that is too damped to count as a plasmon. With such a loss a zero counts only if its width is under a fifth of its energy, and this one's width is 0.92 eV. The lowest zero that is sharp, or has little loss, is the plasmon at 9.76 eV.", "Up to 8 eV, the mean ε₂ of the transitions between bands has a local peak of 11 at 2.3 eV. For light polarised in the direction in which the crystal conducts best, the ε₂ of the transitions between bands is already over 1 at 0.3 eV, the lowest energy that is looked at, so no onset is given. A clear window, in which it stays under 1 just above the plasmon, is looked for only where the plasmon lies under 5 eV.", "At 633 nm, by axis, ε is 0.80 + 4.2i along b, 5.6 + 10i nearly perpendicular to the ab plane and 13 + 12i at 7° from a. Depending on the polarisation, the reflectance runs from 25 to 42%, a contrast of 17 points.", "Between 0.5 and 5 eV, a small sphere of it in water absorbs with its most prominent peak at 1.60 eV, where its cross-section for each volume is 27 μm² per μm³ and ε is −3.5 + 2.3i for the polarisation that absorbs most. By 5 eV that cross-section has risen further, to 70. The sphere's plasmon needs ε₁ near −3.5 and a small ε₂.", "From 0.98 eV to 1.65 eV the crystal is hyperbolic: ε₁ is negative for one polarisation and positive for another, and in both larger in size than ε₂. The loss matters least at 1.18 eV, where ε is −14 + 4.6i along b and 9.0 + 2.9i at 30° from a. Its lower end is set by the positive ε₁, and just beyond it ε is 5.6 + 5.6i at 51° from a. Its upper end is set by the negative ε₁, and just beyond it ε is −2.3 + 2.4i along b."]}, "run_times": {"this_property": ["r²SCAN single point with independent-particle optics (10 atoms, 270 k-points, 150 bands, k·p interpolation between the k-points): 53 s on 16 vCPUs (AMD EPYC)."]}}